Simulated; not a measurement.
{"material": "Ta₂B on diamond(001)", "family": "contacts to diamond", "design": {"semiconductor": "diamond", "face": "(001)", "contact": "Ta2B", "termination": null}, "name": "Ta₂B on diamond(001)", "semiconductor": "diamond", "semiconductor_face": "(001)", "contact": "Ta2B", "contact_structure": "relaxed from COD 1511330", "contact_space_group": "I4/mcm", "spin": "none, so any magnetic order is left out", "terminating_element": null, "segregated_element": null, "method": "Periodic cells of alternating semiconductor and contact, each with two interfaces and its own orientation of the contact, which takes the strain. The learned potential PET-MAD chose each cell's endings and arrangement. Our DFT code then relaxed all but the semiconductor's middle in r²SCAN (PAW, 480 eV). A barrier joins r²SCAN's Fermi level to the bulk's HSE06 band edges through the electrostatic potential in that middle, with spin–orbit coupling in the valence edge. It and the interface energy are means of the cell's two interfaces. The interface energy is against the bulk semiconductor and the strained contact, whose strain energy is the learned potential's, at the chemical potentials given, which are in the middle of any range that is left free, and against the pure element for any added atoms. That with no reservoir has each cell at the potentials that favour it least, of those that the two crystals allow. A relaxation has settled once its forces are under 0.12 eV/Å and the next step promises under 0.03 eV, or once they are under 0.35 eV/Å and two steps have gained under 0.03 eV.", "check_against_measurements": {"summary": "This method failed its comparison with measurements on such contacts. Against published hole barriers of 38 contacts on bare or terminated diamond, it was 0.62 eV off (root mean square), and 0.31 eV too high on average. The difference between two contacts or terminations was 0.66 eV off, which ties with the 0.67 eV of predicting none. Compounds and interface energies are unchecked. That comparison came before terminated faces were made to keep their order, and a rerun of most of those cases was no better. The calculated gap is 5.30 eV, against a measured 5.47 (as quoted by Baumann and Nemanich, Journal of Applied Physics 83, 2072, 1998). So these values are this method's, and aren't known to be a real contact's.", "properties": {}}, "notes": ["with one cell, the barrier is that of the arrangement found, and another search could give a different one", "every interface is clean and at 0 K; the search lets the outer 3 to 4 Å of each crystal mix, which for a reactive metal can take up most or all of the contact, as that may be only 11 Å thick", "the search is short and can miss the lowest arrangement, and the barriers have no image lowering or band bending", "the k-mesh is shifted to leave out the zone's centre, so states at a band's very edge aren't sampled; a negative barrier means that the Fermi level lies in the band, and its size is rough", "VASP supplied the band edges' small steps from the k-mesh to the true extrema, and the spin–orbit shift"], "caution": "Some of these results are doubtful; see the notes after them.", "electron_barrier_eV": 3.94, "hole_barrier_eV": 1.35, "hse06_band_gap_eV": 5.3, "interface_energy_J_per_m2": 3.8, "interface_energy_with_no_reservoir_J_per_m2": 4.02, "values_are": "means over the cells", "cells_without_a_result": 0, "barrier_standard_error_eV": 0.14, "barrier_standard_error_is": "from the 0.14 eV by which such a contact's cells usually scatter", "chemical_potentials_against_the_elements_eV": {"C": 0.0, "Ta": -0.44, "B": -0.88}, "cells": [{"contact_face": "(001)", "contact_strains_percent": [-2.7, -2.7], "area_angstrom2": 31.7, "formula": "C99B9Ta20", "electron_barrier_eV": 3.94, "hole_barrier_eV": 1.35, "interface_energy_J_per_m2": 3.8, "rough_electron_barriers_at_the_semiconductors_upper_and_lower_faces_from_the_field_in_its_middle_eV": [3.86, 4.03], "k_mesh": [6, 6, 1], "largest_force_eV_per_angstrom": 0.319, "relaxation_settled": false, "thickest_mixed_layer_angstrom": 0.0, "contact_atoms": 29, "contact_atoms_over_3.6_angstrom_from_the_semiconductors": 17, "structure_from_the_learned_potential": {"lattice_angstrom": [[2.518, 5.035, 0.0], [-5.035, 2.518, 0.0], [-2.526, -1.26, 30.153]], "species": ["Ta", "Ta", "Ta", "Ta", "B", "B", "Ta", "Ta", "Ta", "Ta", "C", "C", "C", "C", "C", "C", "C", "C", "C", "C", "C", "C", "C", "C", "C", "C", "C", "C", "C", "C", "C", "C", "C", "C", "C", "C", "C", "C", "C", "C", "C", "C", "C", "C", "C", "C", "C", "C", "C", "C", "C", "C", "C", "C", "C", "C", "C", "C", "C", "C", "C", "C", "C", "C", "C", "C", "C", "C", "C", "C", "C", "C", "C", "C", "C", "C", "C", "C", "C", "C", "C", "C", "C", "C", "C", "C", "C", "C", "C", "C", "C", "C", "C", "C", "C", "C", "C", "C", "C", "C", "C", "C", "C", "C", "C", "C", "C", "C", "C", "B", "Ta", "Ta", "Ta", "Ta", "B", "B", "Ta", "Ta", "Ta", "Ta", "B", "B", "Ta", "Ta", "Ta", "Ta", "B", "B"], "cartesian_positions_angstrom": [[-1.575, 2.548, -12.135], [1.608, 5.003, -12.132], [-1.205, 5.368, -12.125], [-3.797, 4.703, -12.126], [-3.76, 2.516, -11.166], [0.018, 3.776, -10.72], [-2.088, 3.682, -9.658], [-2.915, 6.389, -9.645], [0.12, 1.665, -9.6], [-0.092, 5.889, -9.6], [-3.772, 2.518, -8.074], [-1.268, 2.567, -7.986], [1.272, 4.971, -7.977], [-1.284, 4.938, -7.976], [1.298, 2.61, -7.973], [-5.019, 2.509, -7.153], [-2.523, 2.515, -7.157], [-0.004, 5.03, -7.152], [0.009, 2.52, -7.16], [-2.508, 5.049, -7.116], [-0.004, 6.289, -6.235], [0.008, 1.263, -6.237], [0.002, 3.771, -6.226], [-2.533, 3.782, -6.219], [-2.501, 6.296, -6.198], [-1.26, 1.264, -5.359], [-3.776, 3.774, -5.344], [-1.252, 6.296, -5.336], [1.265, 3.784, -5.339], [-1.264, 3.775, -5.342], [1.262, 5.044, -4.458], [-1.264, 2.514, -4.456], [1.259, 2.52, -4.452], [-1.256, 5.034, -4.446], [-3.778, 2.522, -4.447], [0.0, 5.036, -3.561], [-2.518, 2.518, -3.561], [-2.518, 5.036, -3.561], [0.0, 0.0, -3.561], [0.0, 2.518, -3.561], [0.0, 6.294, -2.67], [-2.518, 3.777, -2.67], [-2.518, 6.294, -2.67], [0.0, 1.259, -2.67], [0.0, 3.777, -2.67], [1.259, 3.777, -1.78], [-1.259, 1.259, -1.78], [-1.259, 3.777, -1.78], [-1.259, 6.294, -1.78], [-3.777, 3.777, -1.78], [1.259, 5.036, -0.89], [-1.259, 2.518, -0.89], [-1.259, 5.036, -0.89], [-3.777, 2.518, -0.89], [1.259, 2.518, -0.89], [-2.518, 5.036, 0.0], [0.0, 0.0, 0.0], [0.0, 2.518, 0.0], [0.0, 5.036, 0.0], [-2.518, 2.518, 0.0], [-2.518, 6.294, 0.89], [0.0, 1.259, 0.89], [0.0, 3.777, 0.89], [-2.518, 1.259, 0.89], [-2.518, 3.777, 0.89], [-1.259, 3.777, 1.78], [-1.259, 6.294, 1.78], [-3.777, 3.777, 1.78], [1.259, 3.777, 1.78], [-1.259, 1.259, 1.78], [-1.259, 5.036, 2.67], [-3.777, 2.518, 2.67], [1.259, 2.518, 2.67], [1.259, 5.036, 2.67], [-1.259, 2.518, 2.67], [0.0, 2.518, 3.561], [0.0, 5.036, 3.561], [-2.518, 2.518, 3.561], [-2.518, 5.036, 3.561], [0.0, 0.0, 3.561], [-2.516, 6.294, 4.441], [0.001, 1.262, 4.447], [-2.516, 1.26, 4.449], [-2.519, 3.778, 4.446], [-0.005, 3.774, 4.447], [-3.774, 3.777, 5.335], [-1.258, 6.291, 5.329], [1.259, 3.769, 5.33], [-1.265, 3.776, 5.332], [-1.256, 1.255, 5.337], [-1.261, 5.034, 6.22], [1.248, 2.52, 6.228], [-3.78, 2.511, 6.22], [1.27, 5.023, 6.223], [-1.256, 2.521, 6.225], [-2.528, 5.039, 7.099], [0.006, 5.029, 7.096], [-0.01, 2.52, 7.103], [-2.503, 7.551, 7.098], [-2.52, 2.515, 7.114], [0.005, 1.257, 8.014], [0.03, 6.27, 8.032], [-0.023, 3.78, 8.035], [-2.538, 3.797, 8.031], [-2.488, 6.293, 8.034], [-1.228, 6.276, 8.859], [-1.219, 1.235, 8.875], [-1.282, 3.794, 8.861], [-3.808, 3.812, 8.874], [1.263, 3.777, 8.952], [-4.613, 2.408, 10.501], [-0.407, 2.626, 10.499], [0.102, 5.448, 10.535], [-2.606, 4.622, 10.539], [-2.509, 2.517, 11.635], [1.266, 3.774, 12.072], [-1.282, 0.921, 13.034], [-3.74, 4.112, 13.035], [-0.917, 3.742, 13.031], [-1.587, 6.327, 13.03], [-2.51, 2.515, 14.581], [1.267, 3.774, 14.002], [-2.542, 4.701, 15.53], [0.038, 5.366, 15.53], [-4.698, 2.484, 15.528], [-0.324, 2.55, 15.529], [1.266, 3.774, 17.059], [-2.51, 2.515, 16.472]]}, "structure_relaxed_in_r2scan": {"lattice_angstrom": [[2.518, 5.035, 0.0], [-5.035, 2.518, 0.0], [-2.944, -1.325, 30.135]], "species": ["Ta", "Ta", "Ta", "Ta", "B", "B", "Ta", "Ta", "Ta", "Ta", "C", "C", "C", "C", "C", "C", "C", "C", "C", "C", "C", "C", "C", "C", "C", "C", "C", "C", "C", "C", "C", "C", "C", "C", "C", "C", "C", "C", "C", "C", "C", "C", "C", "C", "C", "C", "C", "C", "C", "C", "C", "C", "C", "C", "C", "C", "C", "C", "C", "C", "C", "C", "C", "C", "C", "C", "C", "C", "C", "C", "C", "C", "C", "C", "C", "C", "C", "C", "C", "C", "C", "C", "C", "C", "C", "C", "C", "C", "C", "C", "C", "C", "C", "C", "C", "C", "C", "C", "C", "C", "C", "C", "C", "C", "C", "C", "C", "C", "C", "B", "Ta", "Ta", "Ta", "Ta", "B", "B", "Ta", "Ta", "Ta", "Ta", "B", "B", "Ta", "Ta", "Ta", "Ta", "B", "B"], "cartesian_positions_angstrom": [[-1.163, 2.573, -12.203], [2.057, 5.08, -12.159], [-0.807, 5.46, -12.16], [-3.356, 4.742, -12.179], [-3.322, 2.586, -11.103], [0.421, 3.851, -10.767], [-1.655, 3.812, -9.809], [-2.532, 6.4, -9.669], [0.515, 1.702, -9.698], [0.408, 5.967, -9.66], [-3.809, 2.507, -8.053], [-1.241, 2.536, -8.062], [1.288, 4.629, -7.916], [-1.268, 5.024, -7.994], [1.294, 2.937, -7.923], [-5.016, 2.466, -7.109], [-2.525, 2.517, -7.201], [-0.008, 4.992, -7.145], [-0.014, 2.561, -7.156], [-2.503, 5.095, -7.106], [0.022, 6.286, -6.26], [0.008, 1.261, -6.266], [-0.055, 3.771, -6.196], [-2.535, 3.789, -6.256], [-2.483, 6.299, -6.166], [-1.251, 1.266, -5.363], [-3.779, 3.769, -5.358], [-1.234, 6.293, -5.333], [1.246, 3.779, -5.324], [-1.284, 3.78, -5.329], [1.259, 5.043, -4.453], [-1.266, 2.517, -4.453], [1.255, 2.514, -4.453], [-1.256, 5.041, -4.442], [-3.771, 2.514, -4.45], [0.0, 5.036, -3.561], [-2.518, 2.518, -3.561], [-2.518, 5.036, -3.561], [0.0, 0.0, -3.561], [0.0, 2.518, -3.561], [0.0, 6.294, -2.67], [-2.518, 3.777, -2.67], [-2.518, 6.294, -2.67], [0.0, 1.259, -2.67], [0.0, 3.777, -2.67], [1.259, 3.777, -1.78], [-1.259, 1.259, -1.78], [-1.259, 3.777, -1.78], [-1.259, 6.294, -1.78], [-3.777, 3.777, -1.78], [1.259, 5.036, -0.89], [-1.259, 2.518, -0.89], [-1.259, 5.036, -0.89], [-3.777, 2.518, -0.89], [1.259, 2.518, -0.89], [-2.518, 5.036, 0.0], [0.0, 0.0, 0.0], [0.0, 2.518, 0.0], [0.0, 5.036, 0.0], [-2.518, 2.518, 0.0], [-2.518, 6.294, 0.89], [0.0, 1.259, 0.89], [0.0, 3.777, 0.89], [-2.518, 1.259, 0.89], [-2.518, 3.777, 0.89], [-1.259, 3.777, 1.78], [-1.259, 6.294, 1.78], [-3.777, 3.777, 1.78], [1.259, 3.777, 1.78], [-1.259, 1.259, 1.78], [-1.259, 5.036, 2.67], [-3.777, 2.518, 2.67], [1.259, 2.518, 2.67], [1.259, 5.036, 2.67], [-1.259, 2.518, 2.67], [0.0, 2.518, 3.561], [0.0, 5.036, 3.561], [-2.518, 2.518, 3.561], [-2.518, 5.036, 3.561], [0.0, 0.0, 3.561], [-2.517, 6.294, 4.45], [0.006, 1.26, 4.451], [-2.515, 1.26, 4.45], [-2.519, 3.777, 4.45], [-0.002, 3.774, 4.449], [-3.773, 3.78, 5.345], [-1.254, 6.29, 5.338], [1.258, 3.775, 5.337], [-1.263, 3.781, 5.34], [-1.255, 1.258, 5.34], [-1.264, 5.036, 6.233], [1.25, 2.526, 6.233], [-3.765, 2.514, 6.231], [1.27, 5.028, 6.229], [-1.264, 2.521, 6.23], [-2.529, 5.04, 7.111], [0.009, 5.032, 7.102], [-0.023, 2.527, 7.113], [-2.491, 7.547, 7.109], [-2.514, 2.516, 7.139], [-0.001, 1.259, 8.016], [0.02, 6.26, 8.037], [-0.037, 3.782, 8.024], [-2.54, 3.807, 8.037], [-2.482, 6.294, 8.027], [-1.24, 6.24, 8.875], [-1.227, 1.178, 8.891], [-1.278, 3.828, 8.868], [-3.811, 3.865, 8.895], [1.258, 3.783, 8.958], [-4.606, 2.441, 10.531], [-0.407, 2.595, 10.515], [0.086, 5.468, 10.586], [-2.571, 4.6, 10.581], [-2.503, 2.521, 11.607], [1.275, 3.773, 12.041], [-1.25, 0.89, 13.021], [-3.753, 4.146, 13.019], [-0.882, 3.769, 13.024], [-1.605, 6.3, 13.028], [-2.502, 2.519, 14.493], [1.277, 3.778, 14.026], [-2.521, 4.683, 15.496], [0.024, 5.382, 15.479], [-4.679, 2.514, 15.493], [-0.33, 2.532, 15.502], [1.268, 3.782, 16.961], [-2.499, 2.515, 16.49]]}}], "notes_on_the_results": {"notes": ["the relaxation of cell 1 stopped before it had settled, so those values aren't a fully relaxed interface's", "the search could add or remove atoms at the chemical potentials given, as if from a reservoir, and the interface energy includes what that gained; had the two crystals been their only source, with pure elements left over, the same cells would give 4.02 J/m², or less if those elements reacted in turn"]}, "run_times": ["structure search with the learned potential PET-MAD (128 atoms): 826 s on 16 vCPUs (AMD EPYC).", "r²SCAN relaxation in our DFT code (128 atoms): 224 s on 16 vCPUs (AMD EPYC).", "r²SCAN single point in our DFT code (128 atoms): 242 s on 16 vCPUs (AMD EPYC)."]}